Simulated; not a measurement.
{"subject": "Diffusion of one In adatom on bare MgO(100)", "series": ["Adatoms on bare MgO(100), in which the adatom changes", "In adatoms on bare faces of compounds and semiconductors, in which the substrate changes"], "substrate": "The cell has Mg₄₈O₄₈ and one adatom, in 11.87 × 11.87 Å at 90°, and is 19.7 Å high. The slab was cut from the bulk crystal, with 3 planes, of which the lowest is held. Its back is bare. Its lattice constants are r²SCAN+rVV10's. The clean slab was relaxed in each semilocal method, also from one random shake, which found nothing lower by over 0.02 eV.", "method": {"r²SCAN+rVV10": "Plane-wave PAW in the DFT code, with a cutoff of 570 eV (the middle of a smooth one), 2 × 2 k-points shifted off Γ, Gaussian smearing of 0.01 eV extrapolated to zero, and a dipole correction. Spin is collinear, with a free moment. Each site and saddle is converged to 0.03 eV/Å on DFT's own forces, and each saddle's DFT curvature along its path is negative or nearly zero, unless a doubt says otherwise. Forces had an SCF tolerance of 1e-6 eV an atom, which is looser than the default. Each energy had the default, and the program's search for lower electronic states.", "rev-vdW-DF2": "Converged in the same way in the same cell, with a cutoff of 510 eV. Its points began at r²SCAN+rVV10's, and it had no search of its own for other sites or paths.", "PBEsol": "Converged in the same way in the same cell, with a cutoff of 510 eV. r²SCAN+rVV10's points didn't give its barriers, so it had a search of its own, from those paths.", "HSE06+D3(BJ)": "Single points on r²SCAN+rVV10's structures, at 510 eV, with the search for lower electronic states. D3 has its published weights, under which its coefficients can jump along a path, so the barriers are HSE06's without it. Only each route's highest saddle was repeated.", "search": "The learned potential PET-MAD-S v1.6.0 and then PET-OMAD-S v1.0.0, corrected to this case's 62 r²SCAN+rVV10 points, proposed the structures. From 6 unlike places it found 2 sites and traced 2 paths between sites. Exchange with the surface's atoms isn't covered. Every energy here is DFT's, but which sites a saddle joins, and the stability of each point in other directions, rest on that corrected potential. Routes that stop at a minimum beneath the surface weren't sought.", "left_out": "The energies have no zero-point or thermal part, and no spin–orbit coupling. The cell is neutral, and the surface has no defects but those named."}, "known_errors": ["Against 87 measured barriers on flat faces, mostly of metals, r²SCAN+rVV10's median error is 26% (0.08 eV), more often too high than too low, which misses our mark of 20%. Between cases that share an adatom or a substrate and differ by over 0.1 eV, it has the right order in 169 of 186 pairs, with a mean error of 47% of the mean difference. The measurements have errors too, and those of different laboratories sometimes differ severalfold. Only 9 of them aren't on metals (Ge(001), Si(001), TiO2(110), graphene), and there the median error is 31% (0.09 eV), or 26% in PBEsol.", "Against 26 measured adsorption energies of metal atoms, nearly all on metals, r²SCAN+rVV10's median error is 26% (0.53 eV; always guessing the measured median gives 15%), and it binds too strongly in 21. That misses our mark of 10%.", "A harder search from other starts, begun on another potential, was made for 19 random cases of this sort (4 slower ones, on the less symmetric faces above all, had not ended, and may do worse). It changed 1 of 18 barriers by over 0.03 eV (+0.12 eV), and 3 more had a value in only one of the searches. Rearranged structures are only met by chance, and it met one over 0.1 eV below the usual search's lowest in 4 of those cases. In one its lowest site was 0.1 eV (3%) lower.", "Thicker or wider slabs of this sort weren't tried with an adatom."], "meanings": "An adsorption energy is from the clean slab and the free atom, and is negative where the atom binds. A barrier for hopping is the highest saddle on the lowest route that was found from the adatom's lowest site to a copy of it, less that site's energy. A structure counts as rearranged, and not as a site, if an atom of the slab has left its place, or if the adatom lies over 2 Å below where it would touch the slab from above (by covalent radii).", "doubts": ["Some of these results are doubtful; see the notes after them."], "energies_eV": {"barrier for hopping, in the easiest direction": {"r²SCAN+rVV10": 0.042, "rev-vdW-DF2": 0.025, "PBEsol": 0.019, "HSE06": 0.046}, "adsorption energy": {"r²SCAN+rVV10": -0.89, "rev-vdW-DF2": -0.71, "PBEsol": -0.767, "HSE06+D3(BJ)": -0.923}}, "agreement_between_methods": ["The barrier for hopping spans 0.027 eV among these 4 methods, or 82% of their mean size.", "The adsorption energy spans 0.213 eV among these 4 methods, or 26% of their mean size.", "They agree on the sign of each energy that more than one of them gives."], "rates_per_second": {"about": "At 25, 100, 250 and 400 °C, for crossing one copy of that saddle from the site that its barrier counts from, by transition-state theory with no tunnelling or recrossing. Every method takes r²SCAN+rVV10's prefactors, which treat the adatom alone, on a held slab, as a quantum harmonic oscillator. The prefactors haven't been checked against measurements, and an error of 0.1 eV in a barrier changes a rate 49-fold at 25 °C and 5.6-fold at 400 °C.", "hopping, in the easiest direction": {"prefactor": "8.0e11, 8.0e11, 8.0e11, 8.0e11 (from vibrations of 1.0, 1.3 and 2.8 THz at the site, and 1.9 and 2.4 THz across the saddle)", "note": "The barrier is under 3 kT from 25 °C in r²SCAN+rVV10, rev-vdW-DF2, PBEsol and HSE06. The motion is then no longer by separate hops, and the rate is only a scale.", "r²SCAN+rVV10": "1.6e11, 2.2e11, 3.1e11, 3.9e11", "rev-vdW-DF2": "3.0e11, 3.7e11, 4.6e11, 5.2e11", "PBEsol": "3.8e11, 4.4e11, 5.2e11, 5.8e11", "HSE06": "1.3e11, 1.9e11, 2.9e11, 3.6e11", "fastest_over_slowest": "2.9, 2.3, 1.8, 1.6"}}, "routes_in_r²SCAN+rVV10": {"barrier for hopping, in the easiest direction": "Routes of this height span the whole plane. On the corrected potential one of them has 3 moves, of 0.6, 1.7 and 0.6 Å, and advances by (0.0, -3.0) Å."}, "sites_and_saddles_in_r²SCAN+rVV10": {"lowest site": {"nearest_neighbours_A": "1 O at 2.39, 1 Mg at 3.26, 1 Mg at 3.27, 2 Mg at 3.34", "height_over_the_clean_slab's_outermost_atom_A": 2.48, "most_displaced_atom_of_the_slab": "O, by 0.09 Å", "adatom's_Bader_charge_e": -0.04, "adatom's_Hirshfeld_moment_muB": 0.65, "cell's_moment_muB": 1.0, "highest_filled_and_lowest_empty_level_at_the_sampled_k_points_from_the_vacuum_eV": {"r²SCAN+rVV10": [-3.09, -2.52], "HSE06+D3(BJ)": [-3.16, -2.2]}, "atoms_around_the_adatom_A": "In 0.00 0.00 0.00; O -0.01 0.00 -2.39; Mg 1.51 1.51 -2.46; Mg -1.52 -1.51 -2.46; Mg 1.52 -1.52 -2.55; Mg -1.53 1.52 -2.55; O 2.96 -0.01 -2.49; O -0.02 2.97 -2.49; O 0.01 -2.97 -2.49; O -2.97 0.01 -2.50"}, "saddle of the hop": {"energy_over_the_lowest_site_eV": 0.042, "nearest_neighbours_A": "1 O at 2.78, 1 O at 2.80, 2 Mg at 2.93", "height_over_the_clean_slab's_outermost_atom_A": 2.44, "most_displaced_atom_of_the_slab": "Mg, by 0.08 Å", "adatom's_Bader_charge_e": -0.05, "adatom's_Hirshfeld_moment_muB": 0.65, "cell's_moment_muB": 1.0, "highest_filled_and_lowest_empty_level_at_the_sampled_k_points_from_the_vacuum_eV": {"r²SCAN+rVV10": [-3.12, -1.88], "HSE06+D3(BJ)": [-3.21, -1.61]}, "adatom's_rough_share_of_the_motion_along_the_path": 0.98, "atoms_around_the_adatom_A": "In 0.00 0.00 0.00; O 1.45 0.00 -2.37; O -1.48 0.00 -2.37; Mg -0.02 -1.56 -2.48; Mg -0.02 1.56 -2.48; Mg 2.95 -1.50 -2.46; Mg 2.95 1.50 -2.46; O 1.48 -2.98 -2.47; O 1.48 2.98 -2.47; Mg -2.99 -1.50 -2.46; Mg -2.99 1.50 -2.46; O -1.51 -2.98 -2.47; O -1.51 2.98 -2.47"}, "other site 1": {"energy_over_the_lowest_site_eV": 0.018, "nearest_neighbours_A": "1 O at 2.45, 2 Mg at 3.06, 1 O at 3.37, 2 Mg at 3.61", "height_over_the_clean_slab's_outermost_atom_A": 2.47, "most_displaced_atom_of_the_slab": "O, by 0.10 Å", "adatom's_Bader_charge_e": -0.04, "adatom's_Hirshfeld_moment_muB": 0.65, "cell's_moment_muB": 1.0, "highest_filled_and_lowest_empty_level_at_the_sampled_k_points_from_the_vacuum_eV": {"r²SCAN+rVV10": [-3.09, -2.38]}, "atoms_around_the_adatom_A": "In 0.00 0.00 0.00; O 0.63 0.00 -2.37; Mg -0.88 -1.55 -2.50; Mg -0.88 1.55 -2.50; O -2.32 0.00 -2.44; Mg 2.13 -1.52 -2.49; Mg 2.13 1.52 -2.49; O 0.63 -2.98 -2.50; O 0.63 2.98 -2.50"}}, "in_the_other_searches": {"PBEsol": {"lowest site": {"nearest_neighbours_A": "1 O at 2.39, 1 Mg at 3.26, 1 Mg at 3.27, 2 Mg at 3.34", "size_of_the_adatom's_moment_muB": 0.64}, "saddle of the easiest hop": {"nearest_neighbours_A": "1 O at 2.77, 1 O at 2.78, 2 Mg at 2.92", "size_of_the_adatom's_moment_muB": 0.65}}}, "clean_surface": {"band_edges_on_a_Γ_centred_2x2_mesh_from_the_vacuum_eV": {"r²SCAN+rVV10": [-5.46, -1.36], "HSE06+D3(BJ)": [-6.11, -1.22]}, "the_same_at_the_k_points_of_the_adatom's_runs,_which_can_miss_the_edges": {"r²SCAN+rVV10": [-5.54, -1.15], "HSE06+D3(BJ)": [-6.19, -1.01]}}, "free_atom": {"moment_muB": {"r²SCAN+rVV10": 1.0, "rev-vdW-DF2": 1.0, "PBEsol": 1.0, "HSE06+D3(BJ)": 1.0}}, "notes_on_the_results": {"doubts": ["The search in r²SCAN+rVV10 ended with a site or path that DFT hadn't converged and that might change a barrier.", "For the saddle of the hop, the program warned in HSE06+D3(BJ) that D3's coefficients switch near this geometry, which affects the adsorption energy."]}, "run_times": ["r²SCAN+rVV10 relaxation of a clean slab (96 atoms): 101 s on 16 vCPUs (AMD EPYC).", "search for sites and paths on the learned potential PET-MAD-S v1.6.0 (97 atoms): 59 s on 8 vCPUs (AMD EPYC).", "r²SCAN+rVV10 single points that steer the search in the DFT code, 5 runs (97 atoms): 10 to 27 s each on one H100.", "search for sites and paths on the learned potential PET-OMAD-S v1.0.0, corrected to the DFT points so far, 9 runs (97 atoms): 74 to 344 s each on 8 vCPUs (AMD EPYC, Intel Xeon).", "r²SCAN+rVV10 points that settle a minimum, and its search for lower states, in the DFT code, 3 runs (97 atoms): 60 to 84 s each on one H100.", "r²SCAN+rVV10 points that settle a saddle, and its search for lower states, in the DFT code, 4 runs (97 atoms): 51 to 276 s each on one H100.", "r²SCAN+rVV10 single point of a clean slab, with the search for lower states, in the DFT code (96 atoms): 78 s on 16 vCPUs (AMD EPYC).", "r²SCAN+rVV10 states of a free atom in the DFT code (1 atoms): 224 s on 8 vCPUs (AMD EPYC).", "r²SCAN+rVV10 single point of a clean slab, for its band edges, in the DFT code (96 atoms): 11 s on one H200.", "r²SCAN+rVV10 single points for the adatom's vibrations in the DFT code, 2 runs (97 atoms): 26 s each on one H100.", "rev-vdW-DF2 relaxation of a clean slab, 2 runs (96 atoms): 23 to 86 s each on 16 vCPUs (AMD EPYC).", "rev-vdW-DF2 single point of a clean slab, with the search for lower states, in the DFT code (96 atoms): 56 s on 16 vCPUs (AMD EPYC).", "rev-vdW-DF2 states of a free atom in the DFT code (1 atoms): 142 s on 8 vCPUs (AMD EPYC).", "rev-vdW-DF2 points that settle a minimum, and its search for lower states, in the DFT code, 2 runs (97 atoms): 67 to 114 s each on one H100.", "rev-vdW-DF2 points that settle a saddle, and its search for lower states, in the DFT code, 2 runs (97 atoms): 62 to 124 s each on one H100.", "PBEsol relaxation of a clean slab, 2 runs (96 atoms): 11 to 59 s each on 16 vCPUs (AMD EPYC).", "PBEsol single point of a clean slab, with the search for lower states, in the DFT code (96 atoms): 64 s on 16 vCPUs (AMD EPYC).", "PBEsol states of a free atom in the DFT code (1 atoms): 118 s on 8 vCPUs (AMD EPYC).", "PBEsol points that settle a minimum, and its search for lower states, in the DFT code, 2 runs (97 atoms): 92 to 93 s each on one H100.", "PBEsol points that settle a saddle, and its search for lower states, in the DFT code, 5 runs (97 atoms): 51 to 152 s each on one H100.", "PBEsol single points that steer the search in the DFT code (97 atoms): 9 s on one H100.", "HSE06+D3(BJ) single point of a clean slab, with the search for lower states, in the DFT code (96 atoms): 37 s on one H200.", "HSE06+D3(BJ) states of a free atom in the DFT code (1 atoms): 234 s on 8 vCPUs (AMD EPYC).", "HSE06+D3(BJ) single point of a clean slab, for its band edges, in the DFT code (96 atoms): 11 s on one H200.", "HSE06+D3(BJ) single points, with the search for lower states, in the DFT code (97 atoms): 76 s on one H100."]}